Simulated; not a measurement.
{"formula": "Li2SiSe3", "space_group": "Cmc2_1", "property": "Bader charges", "method": {"name": "r²SCAN, with Bader's analysis of the density", "program": "our DFT code", "known_error": "In our tests on over 100 crystals, our DFT code's and VASP's mean charges of an element differed by 0.01 e in the median, and by about 0.3 e at most, in perchlorates, where our DFT code's match a calculation with all the electrons."}, "notes": ["Sites are numbered by element in the order of the structure's list, and are given only where an element's atoms differ by 0.05 e or more.", "A Bader charge is not an oxidation state: in a salt it's usually smaller, and in an alloy it also counts how the atoms share the space.", "Our own script averages the atoms' charges, and gives any maximum of the density on a bond between two like atoms of a non-metal or metalloid to those atoms.", "The remaining notes are on the crystal's structure and ground state.", "The gap in r²SCAN is typically 20 to 30% too narrow, by our tests."], "structure": {"cell": {"a": 12.222, "b": 7.115, "c": 6.362}, "sites": [["Li", "8b", 0.1649, 0.1526, 0], ["Si", "4a", 0, 0.3371, 0.4847], ["Se", "4a", 0, 0.3544, 0.8587], ["Se", "8b", 0.154, 0.1924, 0.3948]], "relaxed_in": "r²SCAN", "starting_structure": "a calculated one, made by putting other elements into a structure from the Materials Project or the Crystallography Open Database and relaxing it with the learned potential PET-OMat"}, "values": {"mean_charges_e": {"Li": 0.89, "Si": 2.23, "Se": -1.34}, "charges_of_unlike_sites_e": {"Se1": -1.23, "Se2": -1.39}, "mean_basin_volumes_Å3": {"Li": 3.9, "Si": 8.6, "Se": 40.6}}, "ground_state": {"method": "r²SCAN", "program": "our DFT code", "energy_above_hull_meV_per_atom": 9, "magnetic_order": "none"}, "notes_on_the_results": {"notes": ["The remaining notes are on the crystal's structure and ground state.", "An estimate puts this formula's other structure higher. It rests on a stored DFT result in our DFT code's r²SCAN+rVV10, shifted by a fit to the scale of our DFT code's r²SCAN. Only the shift depends on a structure that a learned potential relaxed."]}, "run_times": {"this_property": ["Our DFT code, r²SCAN single point with Bader charges (12 atoms, 126 k-points): 32 s on 4 vCPUs (Intel Xeon)."]}}